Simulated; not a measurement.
{"guest": "Mn", "face": "TiN(100)", "about": "Mn in place of Ti, from the face inwards. That bears on whether it gathers at the face of a growing film of TiN, or is buried in it.", "method": "Plane-wave PAW DFT in VASP 6.6.1, with its usual datasets at 450 eV. rev-vdW-DF2 made the structures, from the proposals of the learned potential PET-MAD. RPBE, BEEF-vdW and r²SCAN+rVV10 are single points on those, with all lengths scaled to each one's own lattice. The face is an ideal one, in a small cell with no other defect, and energies are electronic unless they say otherwise. The slab is Ti48N48, 10.6 Å thick with its lowest 32 atoms held, in a cell of 0.72 nm² by 24.1 Å. Its k-mesh is 3×3 for structures and 4×4 shifted for energies, which are extrapolated from a Gaussian smearing of 0.2 eV, and have a dipole correction. The guest's runs have spin, starting with a moment on the guest or from another method's orbitals, and rev-vdW-DF2's nonlocal term has its form for spin. Against rev-vdW-DF2's, lengths are +1.1% in RPBE, +0.6% in BEEF-vdW, +0.0% in r²SCAN+rVV10. The guest is counted from a free Mn atom, in the gas, and the atom that it replaces from solid Ti, which needn't be in equilibrium with this compound.", "search": "One Ti atom was replaced in each of 3 of its planes. At each site, PET-MAD relaxed 32 starts up to 1.5 Å off the site, and DFT the lowest one or two that stayed within 2.4 Å of it and left the other atoms on theirs. Any structure in which whole planes of the film had slid was set aside, even if lower, since these values are for the unfaulted film. The guest may be lower between the atoms, on top of the face, or where a neighbour has filled the site, none of which is sought here, and nor is any barrier.", "known_errors": ["Our check against measurements, mostly quoted ones, had only lone atoms in pure metals, with no halogen and only two on a lattice site. It added the interstitials' zero-point energies. For the deepest H's energy against the enthalpy of solution in the bulk, in 14 cases (H), rev-vdW-DF2 was off by a mean 0.11 eV (24% of their mean size), and by 21% in the changes between them, which met our mark. The first figure is 42% in RPBE, 52% in BEEF-vdW and 23% in r²SCAN+rVV10. For the face's state against the deepest, beside the enthalpy of segregation, in 15 cases (C, S, Si and H), rev-vdW-DF2 was off by a mean 0.29 eV (23% of their mean size), and by 56% in the changes between them, which missed our mark. The first figure is 25% in RPBE, 25% in BEEF-vdW and 30% in r²SCAN+rVV10. Those on a lattice site were off by 0.70 eV (50%) and 0.75 eV (79%), against measurements that we had marked beforehand as weak.", "In random samples, the differences between a case's states and tops moved by a mean 0.01 eV (1% of their mean size) and at most 0.10 eV, in 174 cases, with two more k-points each way in rev-vdW-DF2. Lone atoms' formation energies then moved by a mean 0.01 eV (1% of their mean size) and at most 0.14 eV, in 171 cases. The Bader charges' grid wasn't tested.", "Our DFT code, a second code with its own datasets, differed on the energies between states and tops by a mean 0.02 eV (1% of their mean size) and at most 0.14 eV, in 122 cases, and in r²SCAN+rVV10 by a mean 0.02 eV (1% of their mean size) and at most 0.15 eV, in 122 cases. It didn't repeat the formation energies.", "On lattice sites, a larger slab moved those differences in rev-vdW-DF2 by a mean 0.11 eV (13% of their mean size) and at most 0.53 eV, in 18 cases, and the formation energies by a mean 0.09 eV (5% of their mean size) and at most 0.59 eV, in 20 cases.", "Between the atoms, a larger slab moved those differences in rev-vdW-DF2 by a mean 0.08 eV (4% of their mean size) and at most 0.37 eV, in 9 cases, and the formation energies by a mean 0.05 eV (4% of their mean size) and at most 0.20 eV, in 9 cases.", "With three times the starts, on the same potential, 1 of 119 states and 1 of 15 tops were new or over 0.05 eV lower."], "sites": [{"site_under_the_outermost_atoms_Å": 0.2, "the_guest_lies": "in the site", "formation_energy_eV": {"rev-vdW-DF2": -0.83, "RPBE": -0.48, "BEEF-vdW": -0.51, "r²SCAN+rVV10": -0.91, "range": "0.43 eV, 63% of their mean size", "signs": "agree"}, "energy_over_that_at_4.2_Å_eV": {"signs": "agree"}, "in_rev-vdW-DF2": {"move_off_the_site_Å": 0.13, "height_over_the_clean_face's_outermost_atoms_Å": -0.04, "nearest_neighbours_Å": {"N": [2.12, 2.12, 2.12, 2.12, 2.14], "Ti": [2.98, 2.98, 2.98, 2.98, 2.99, 2.99, 2.99, 2.99]}, "bader_charge_e": 1.24, "largest_move_of_a_film_atom_Å": 0.06, "change_of_the_cell's_moment_μB": 3.8, "it_and_its_neighbours_Å": "Mn 0.00 0.00 -0.04; N -2.12 0.00 -0.02; N 0.00 2.12 -0.02; N 0.00 -2.12 -0.02; N 2.12 0.00 -0.02; N 0.00 0.00 -2.18; Ti -2.11 2.11 -0.17; Ti -2.11 -2.11 -0.17; Ti 2.11 2.11 -0.17; Ti 2.11 -2.11 -0.17; Ti -2.07 0.00 -2.19; Ti 0.00 2.07 -2.19; Ti 0.00 -2.07 -2.19; Ti 2.07 0.00 -2.19"}}, {"site_under_the_outermost_atoms_Å": 2.2, "the_guest_lies": "in the site", "formation_energy_eV": {"rev-vdW-DF2": -0.7, "RPBE": -0.34, "BEEF-vdW": -0.36, "r²SCAN+rVV10": -0.69, "range": "0.36 eV, 69% of their mean size", "signs": "agree"}, "energy_over_that_at_4.2_Å_eV": {"signs": "agree"}, "in_rev-vdW-DF2": {"move_off_the_site_Å": 0.0, "height_over_the_clean_face's_outermost_atoms_Å": -2.2, "nearest_neighbours_Å": {"N": [2.09, 2.12, 2.12, 2.12, 2.12, 2.26], "Ti": [2.91, 2.91, 2.91, 2.91, 2.93, 2.93, 2.93, 2.93]}, "bader_charge_e": 1.15, "largest_move_of_a_film_atom_Å": 0.06, "change_of_the_cell's_moment_μB": 3.6, "it_and_its_neighbours_Å": "Mn 0.00 0.00 -2.20; N 0.00 0.00 -4.30; N -2.12 0.00 -2.13; N 0.00 -2.12 -2.13; N 2.12 0.00 -2.13; N 0.00 2.12 -2.13; N 0.00 0.00 0.06; Ti 0.00 -2.09 -0.18; Ti -2.09 0.00 -0.18; Ti 0.00 2.09 -0.18; Ti 2.09 0.00 -0.18; Ti -2.11 0.00 -4.24; Ti 0.00 -2.11 -4.24; Ti 0.00 2.11 -4.24; Ti 2.11 0.00 -4.24"}}, {"site_under_the_outermost_atoms_Å": 4.2, "the_guest_lies": "in the site", "formation_energy_eV": {"rev-vdW-DF2": -0.47, "RPBE": -0.14, "BEEF-vdW": -0.16, "r²SCAN+rVV10": -0.53, "range": "0.39 eV, 120% of their mean size", "signs": "agree"}, "in_rev-vdW-DF2": {"move_off_the_site_Å": 0.06, "height_over_the_clean_face's_outermost_atoms_Å": -4.3, "nearest_neighbours_Å": {"N": [2.1, 2.11, 2.11, 2.11, 2.11, 2.22], "Ti": [2.96, 2.96, 2.96, 2.96, 2.98, 2.98, 2.98, 2.98, 2.99, 2.99, 2.99, 2.99]}, "bader_charge_e": 1.23, "largest_move_of_a_film_atom_Å": 0.05, "change_of_the_cell's_moment_μB": 3.8, "it_and_its_neighbours_Å": "Mn 0.00 0.00 -4.30; N 0.00 0.00 -6.40; N -2.11 0.00 -4.29; N 0.00 2.11 -4.29; N 2.11 0.00 -4.29; N 0.00 -2.11 -4.29; N 0.00 0.00 -2.09; Ti 0.00 -2.11 -6.38; Ti -2.11 0.00 -6.38; Ti 2.11 0.00 -6.38; Ti 0.00 2.11 -6.38; Ti -2.11 -2.11 -4.25; Ti 2.11 -2.11 -4.25; Ti -2.11 2.11 -4.25; Ti 2.11 2.11 -4.25; Ti 0.00 -2.13 -2.20; Ti -2.13 0.00 -2.20; Ti 2.13 0.00 -2.20; Ti 0.00 2.13 -2.20"}}], "run_times": ["rev-vdW-DF2 single points on a crystal at several volumes in VASP, 2 runs (2 atoms): 486 to 539 s each on 16 vCPUs (AMD EPYC).", "RPBE single points on a crystal at several volumes in VASP, 2 runs (2 atoms): 38 to 63 s each on 16 vCPUs (AMD EPYC).", "BEEF-vdW single points on a crystal at several volumes in VASP, 2 runs (2 atoms): 399 to 542 s each on 16 vCPUs (AMD EPYC).", "r²SCAN+rVV10 single points on a crystal at several volumes in VASP, 2 runs (2 atoms): 128 to 160 s each on 16 vCPUs (AMD EPYC).", "a search with the learned potential PET-MAD, 4 runs (96 atoms): 36 to 61 s each on 16 vCPUs (AMD EPYC, Intel Xeon).", "rev-vdW-DF2 relaxation of a slab in VASP, with the learned potential PET-MAD choosing the steps, 5 runs (96 atoms): 2,217 to 16,065 s each on 16 vCPUs (AMD EPYC, Intel Xeon).", "rev-vdW-DF2 single point on a slab in VASP, with Bader's charges by critic2, 4 runs (96 atoms): 1,274 to 3,721 s each on 16 vCPUs (AMD EPYC, Intel Xeon).", "RPBE, BEEF-vdW and r²SCAN+rVV10 single points on a slab in VASP, 4 runs (96 atoms): 6,830 to 17,718 s each on 16 vCPUs (AMD EPYC, Intel Xeon).", "rev-vdW-DF2 test for spin in VASP (96 atoms): 16,120 s on 16 vCPUs (AMD EPYC).", "rev-vdW-DF2 relaxation of a molecule, and its single points in four functionals, in VASP, 2 runs (1 to 2 atoms): 132 to 882 s each on 16 vCPUs (AMD EPYC)."]}